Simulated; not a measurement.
{"formula": "SrSn2Se3", "space_group": "Immm", "property": "dielectric response", "method": {"name": "r²SCAN perturbation theory for the field, and r²SCAN+rVV10 finite displacements for the vibrations, at 0 K", "program": "dft", "known_error": "In our tests against measurements, in r²SCAN, electronic permittivities of main-group and closed-shell compounds were typically 4% too high (65 crystals)."}, "notes": ["In our tests on crystals that have gaps under 1.5 eV and no Pb or Bi, the electronic permittivity was up to 40% off.", "The indices and the reflectance, at normal incidence, hold well below the gap and above the vibrations, and the polarisability is by Clausius and Mossotti's relation. A single permittivity is a mean over directions, and the single index and the reflectance follow from the mean electronic permittivity. The principal indices are listed lowest first, and the birefringence is their spread.", "Tensors have x along a and y in the plane of a and b, and a Born tensor is that of the atom at its site's listed position, with a row for each direction of the field. An element's sites are numbered in the structure's order.", "The listed frequencies are harmonic, at Γ and transverse, with each degenerate set given once, and a negative one is imaginary. Stability away from Γ wasn't calculated.", "The values leave out spin–orbit coupling."], "caution": "Some of these results are doubtful; see the notes after them.", "values": {"static_permittivity": null, "electronic_permittivity": 15.4, "ionic_permittivity": null, "refractive_index": 3.93, "principal_refractive_indices": [3.434, 3.637, 4.611], "birefringence": 1.177, "reflectance_below_the_gap": 0.353, "electronic_polarisability_Å3_per_formula_unit": 33.5, "static_permittivity_tensor": null, "electronic_permittivity_tensor": [[13.2, 0, 0], [0, 21.3, 0], [0, 0, 11.8]], "born_charges_e": [{"site": "Sr", "mean": 2.25, "tensor": [[2.04, 0, 0], [0, 1.77, 0], [0, 0, 2.95]]}, {"site": "Sn", "mean": 4.97, "tensor": [[5.14, 0, 0], [0, 5.71, 0], [0, 0, 4.06]]}, {"site": "Se1", "mean": -3.38, "tensor": [[-4.75, 0, 0], [0, -1.42, 0], [0, 0, -3.96]]}, {"site": "Se2", "mean": -4.41, "tensor": [[-3.78, 0, 0], [0, -5.88, 0], [0, 0, -3.56]]}], "infrared_active_frequencies_cm-1": [-52, 23, 72, 82, 90, 112, 138, 148, 179], "permittivity_that_each_adds": null, "other_optical_frequencies_cm-1": [-43, 53, 68, 106, 120, 138], "highest_polar_longitudinal_frequency_cm-1": 186}, "structure": {"cell": {"a": 4.309, "b": 6.078, "c": 12.957}, "sites": [["Sr", "2a", 0, 0, 0], ["Sn", "4i", 0, 0, 0.3343], ["Se", "2d", 0.5, 0, 0.5], ["Se", "4j", 0.5, 0, 0.1714]], "relaxed_in": "r²SCAN+rVV10", "starting_structure": "a calculated one from the Alexandria database"}, "ground_state": {"method": "r²SCAN+rVV10", "program": "dft", "energy_above_hull_meV_per_atom": 56, "magnetic_order": "none"}, "notes_on_the_results": {"notes": ["The least direct gap is only 0.88 eV in r²SCAN+rVV10, whose gaps are usually too narrow, so the electronic permittivity and the figures that grow with it may be too large. In our tests r²SCAN's ε∞ was 7% above measurement in GaAs, but 29% in Cu₂O, whose band edge has d states.", "The static permittivity is too unsure to count as a result. A vibration at Γ is imaginary, at 52i cm⁻¹, so in r²SCAN+rVV10 the crystal would distort, unless zero-point motion or heat holds it. The ions' response holds only at a minimum. Moving the atoms along the vibration at 52i cm⁻¹ would lower the space group to Imm2. From the electrons and the real vibrations alone, the static permittivity would be 461 along a, 22.8 along b and 46.3 along c, with a mean of 177. That leaves out a polar vibration that came out imaginary or at zero, so a real crystal's value may be far higher for a field along that vibration's dipole.", "The lowest optical vibration's kinetic energy is 67% Se and 33% Sn, and the highest one's 55% Se and 45% Sr.", "By site, the lowest vibration's kinetic energy is 66% Se2 and 33% Sn.", "The structure's symmetry forbids piezoelectricity.", "The remaining notes are on the crystal's structure and ground state.", "At its size, the gap in r²SCAN+rVV10 is typically 20 to 40% too narrow, by our tests, and can be under half the real one."]}, "run_times": {"this_property": ["r²SCAN+rVV10 finite-difference Γ-point phonons with their ground state (6 atoms, 135 k-points): 26 s on 16 vCPUs (AMD EPYC).", "r²SCAN DFPT permittivity and Born charges with their ground state (6 atoms, 135 k-points, 540-point k-mesh for the density and further k-points of its own for the field's response): 66 s on 16 vCPUs (AMD EPYC).", "Together these used 25 vCPU-minutes."]}}